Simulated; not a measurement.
{"material": "amorphous Si₁₅Ge₅Te₄₅Se₃₅", "nominal_atomic_percent": {"Ge": 5.0, "Se": 35.0, "Si": 15.0, "Te": 45.0}, "how_its_cells_were_made": "A learned potential (a NEP) cooled 6 melts of about 100 atoms (starting temperature 1200 K) at 0.7 K/ps, under 0.3 GPa, and another, PET-MAD, annealed them. VASP, in r²SCAN+rVV10 without spin, then relaxed each glass's atoms and volume at 0 K. The melts were cooled under a load, which was chosen to bring six trial glasses near their measured densities. So fast a quench leaves more disorder than a real glass has, and the composition may really crystallise or unmix.", "caution": "Some of these results are doubtful; see the notes after them.", "cell": "Number 2 of 6. One cell's values scatter about the glass's.", "atoms_in_the_cell": {"Ge": 5, "Se": 35, "Si": 15, "Te": 45}, "structure": {"method": "A learned potential's quench, last relaxed in r²SCAN+rVV10 by our DFT code.", "cubic_cell_side_angstrom": 14.95, "positions_angstrom": {"Ge": [[10.03, 12.25, 4.78], [6.81, 4.15, 12.35], [7.92, 6.69, 10.14], [0.78, 5.06, 11.59], [12.44, 4.01, 7.24]], "Se": [[10.79, 10.33, 14.51], [3.15, 10.52, 13.66], [14.73, 3.27, 12.89], [2.63, 8.2, 11.24], [14.81, 3.91, 7.11], [10.34, 9.28, 11.27], [5.42, 6.09, 12.67], [9.28, 11.58, 2.62], [10.81, 3.83, 0.1], [11.91, 13.68, 5.07], [12.27, 6.26, 6.45], [1.59, 11.76, 10.39], [14.04, 6.18, 10.37], [9.14, 7.32, 0.38], [8.75, 4.71, 11.15], [3.47, 3.55, 13.72], [10.27, 12.76, 11.7], [14.41, 10.05, 12.62], [11.86, 14.86, 8.81], [12.82, 12.51, 1.61], [13.08, 2.43, 2.76], [7.41, 2.83, 14.22], [5.75, 2.6, 10.83], [11.91, 8.84, 2.57], [9.0, 5.22, 7.0], [12.75, 7.07, 14.23], [10.6, 1.38, 11.78], [8.6, 1.72, 8.57], [2.54, 0.87, 11.69], [2.52, 4.31, 10.11], [11.28, 2.39, 5.93], [7.63, 2.54, 5.15], [8.35, 13.76, 5.58], [11.76, 3.77, 9.49], [10.56, 5.29, 3.27]], "Si": [[11.23, 8.24, 0.44], [14.35, 11.79, 11.11], [10.69, 1.76, 9.51], [1.65, 10.12, 11.99], [12.13, 4.31, 1.9], [9.43, 5.24, 1.28], [14.55, 6.17, 6.75], [1.71, 2.14, 13.4], [11.69, 14.45, 11.06], [11.23, 10.86, 1.73], [3.63, 2.9, 11.52], [13.48, 12.65, 3.81], [7.12, 4.7, 5.77], [9.21, 2.93, 6.75], [10.66, 11.22, 10.07]], "Te": [[1.18, 11.13, 6.32], [6.45, 10.21, 5.14], [5.72, 6.8, 8.66], [4.43, 13.16, 4.77], [5.21, 10.28, 7.66], [3.87, 1.38, 1.69], [7.01, 13.37, 10.04], [7.0, 8.03, 12.17], [2.58, 4.0, 4.88], [1.38, 0.83, 0.62], [5.43, 11.13, 1.3], [2.47, 8.6, 6.22], [5.25, 4.4, 7.46], [7.33, 14.31, 13.96], [9.24, 1.02, 2.24], [3.41, 10.97, 3.37], [0.75, 7.07, 4.67], [1.19, 11.65, 1.68], [0.56, 14.14, 3.84], [0.66, 7.41, 8.66], [13.9, 14.05, 12.2], [3.52, 1.19, 4.86], [8.41, 8.31, 5.14], [7.19, 11.52, 13.59], [14.06, 5.9, 1.26], [3.37, 1.22, 7.71], [14.22, 10.29, 4.46], [6.58, 6.29, 3.94], [12.97, 11.33, 9.02], [3.49, 4.55, 2.29], [10.22, 7.65, 9.31], [1.1, 14.57, 8.01], [7.04, 4.41, 1.35], [2.34, 12.92, 14.46], [7.25, 14.37, 3.36], [10.51, 10.18, 6.32], [5.21, 11.96, 11.72], [5.66, 8.34, 1.09], [5.08, 13.07, 7.99], [8.87, 11.54, 8.3], [1.84, 6.82, 13.24], [0.5, 3.54, 2.78], [3.1, 7.49, 1.67], [9.87, 14.46, 0.03], [14.57, 0.65, 6.0]]}}, "density": {"method": "The volume that VASP's r²SCAN+rVV10 gave after the learned potential's quench.", "known_error": "It was about 4% under the measured density in 32 chalcogenide glasses and films.", "g_per_cm3": 4.62}, "thermal_conductivity": {"method": "Calculated by the harmonic theory of Allen and Feldman, in r²SCAN+rVV10 without spin, by our plane-wave PAW DFT code. That relaxed the cell's atoms again at its volume, to 0.003 eV/Å, and found its force constants by perturbation theory, at 300 eV and Γ. They were interpolated to 4×4×4 wavevectors, with the long-ranged forces of the Born charges. A mode's diffusivity sums its couplings to the others by the heat flux, and we gave that sum's delta function a Gaussian's standard deviation of 0.35 meV, which is four spacings of the lower half of the modes. The modes have Bose–Einstein statistics, and the structure is frozen at every temperature. Anharmonicity, the long free paths of sound waves, any electrons' heat and a film's interfaces are left out.", "known_error": "It usually reads low, and it failed its check on changes. For about 35 chalcogenide glasses and films at room temperature, it gave a median of about 0.75 of the measured value, and 0.6 to 1.15 for eight in ten. Most bulk selenides read about 0.7, as did Ge₂Sb₂Te₅, the best-measured film, while one laboratory's films and two Te-rich glasses mostly read high. It followed the changes among bulk Ge–Ga–Se glasses, but among like tellurides it did worse than assuming none. Other temperatures are unchecked, and many such glasses soften or crystallise below 600 K.", "at_300_k_w_per_m_k": 0.118, "along_x_y_and_z_at_300_k_w_per_m_k": [0.111, 0.133, 0.11], "by_temperature_w_per_m_k": {"100 K": 0.11, "150 K": 0.115, "200 K": 0.117, "250 K": 0.118, "300 K": 0.118, "400 K": 0.119, "500 K": 0.119, "600 K": 0.119}}, "dielectric_response": {"method": "Perturbation theory in r²SCAN+rVV10 by our DFT code, on one shifted k-point, with the ions' part from the harmonic modes at Γ. One soft mode can dominate that part in a cell.", "known_error": "These weren't checked against measurements, and defect levels in a quenched cell's gap can inflate them. In 99 chalcogenide cells the electronic constant was a median 6% above that of a method in VASP, and the static one 9%. In this cell, the program warned that the k-points may be too few for this response.", "electronic_dielectric_constant": 9.8, "static_dielectric_constant": 20.5, "mean_born_charges_e": {"Ge": 2.36, "Se": -1.41, "Si": 2.42, "Te": 0.03}}, "notes_on_the_results": {"caution": ["Some or all of this glass's cells have partly unmixed, into domains about as wide as a cell. So the values can depend on the cell's size, and needn't be a uniform glass's. "]}, "run_times": ["r²SCAN+rVV10 relaxation, perturbation theory with a field and Allen–Feldman sums in our DFT code (100 atoms): 1,171 s on 16 vCPUs (AMD EPYC)."]}